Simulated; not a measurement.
{"formula": "HfTi2N3", "space_group": "Immm", "property": "electron–phonon coupling and superconductivity", "method": {"name": "Harmonic phonons and their coupling to the electrons by linear response in PBEsol, with spin–orbit coupling, and then the isotropic Eliashberg equations, with an assumed μ* of 0.13, the conventional value (arXiv:cond-mat/9604124), which we take at the phonons' root mean square energy", "program": "dft", "known_error": "In our tests on 11 heavy superconductors it gave 0.4 to 3.4 times the measured transition temperatures, and typically 0.8 times."}, "notes": ["The mesh of phonons stands for a supercell 11 Å wide. The electrons' smearing of 0.4 eV, with which the phonons were calculated, can hide a weak charge-density wave. For the sums over the Fermi surface, the phonons and their coupling were interpolated onto a much denser mesh.", "Our own script gets the gap at 0 K, which is Δ and not 2Δ, from the isotropic transition by Mitrović's fit, the coherence length from that gap, and the penetration depth from λ and the plasma energy, as means over directions for a crystal without defects.", "It's in PBEsol since we don't run r²SCAN's linear response with spin–orbit coupling."], "caution": "Some of these results are doubtful; see the notes after them.", "structure": {"cell": {"a": 3.077, "b": 4.347, "c": 9.227}, "sites": [["Hf", "2a", 0, 0, 0], ["Ti", "4i", 0, 0, 0.3289], ["N", "2d", 0.5, 0, 0.5], ["N", "4j", 0.5, 0, 0.1704]], "relaxed_in": "r²SCAN", "starting_structure": "a calculated one from the Alexandria database"}, "values": {"electron_phonon_coupling_lambda": 0.67, "lambda_by_the_element_that_moves": {"Hf": 0.14, "Ti": 0.35, "N": 0.18}, "three_lowest_branches_share_of_lambda_percent": 21, "most_strongly_coupled_share_of_the_zone_that_gives_half_of_lambda_percent": 35, "superconducting_temperature_K": 7.4, "superconducting_temperature_at_other_mu_star_K": {"0.10": 10, "0.16": 5.1}, "superconducting_temperature_anisotropic_K": 7.7, "superconducting_temperature_by_mcmillans_formula_K": 8.3, "superconducting_temperature_by_allen_and_dynes_formula_K": 8.5, "superconducting_gap_meV": 1.1, "gap_spread_percent": 44, "london_penetration_depth_nm": 36, "coherence_length_nm": 78, "sommerfeld_coefficient_with_phonon_enhancement_mJ_per_K2_per_mol_of_formula_units": 9.0, "states_of_both_spins_at_fermi_level_per_eV_per_atom": 0.38, "plasma_energy_eV": 7.1, "root_mean_square_fermi_speed_1e6_m_per_s": 0.72, "coupling_weighted_logarithmic_mean_phonon_energy_meV": 30, "coupling_weighted_root_mean_square_phonon_energy_meV": 39, "lambda_times_mean_square_phonon_energy_meV2": 1000, "phonon_energy_below_which_half_of_lambda_lies_meV": 27, "highest_phonon_energy_meV": 83}, "ground_state": {"method": "r²SCAN", "program": "dft", "energy_above_hull_meV_per_atom": 32, "magnetic_order": "none"}, "notes_on_the_results": {"notes": ["The values aren't for the structure given, but for the one to which it relaxes again in PBEsol without spin–orbit coupling, where its volume is 2.0% smaller.", "The anisotropic transition temperature is from equations that let the gap vary over the Fermi surface, and follow the density of states away from the Fermi level. At a quarter of that temperature, the middle 90% of the states at the Fermi level have gaps of 0.91 to 1.41 meV, a spread of 44% of their mean.", "With an eighth of the points on the mesh for the Fermi surface, λ comes out within 1%, and the transition within 0.1 K. The full mesh's density of states is within 3% of the converged one. The phonons' own mesh wasn't refined. At q = (0, 0.5, 0.5) and q = (0.5, 0, 0.5) in the reciprocal axes of the cell that is given, where a distortion would double the primitive cell, the phonons are merely interpolated, so an instability there could be missed."]}, "run_times": {"this_property": ["PBEsol single point, 2 runs (6 atoms): 5 s (1,536 k-points) and 7 s (144 k-points) on 4 vCPUs.", "PBEsol relaxation (6 atoms, 576 k-points, 6 steps): 12 s on 4 vCPUs (Intel Xeon 6975P-C).", "PBEsol+SOC DFPT electron–phonon coupling with its ground state, Boltzmann resistivity and Eliashberg equations (6 atoms, 864 k-points, 32-point q-mesh, 16,384-point fine k- and q-mesh): 4.8 h on 60 vCPUs (Intel Xeon).", "Together these used 287 vCPU-hours."]}}